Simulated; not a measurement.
{"formula": "HfZn2", "space_group": "Fd-3m", "property": "sound speeds, the Debye temperature, and rough estimates of the thermal conductivity", "method": {"name": "Christoffel's equation for sound, starting from the crystal as relaxed in RPBE", "program": "dft", "run_in": "RPBE", "by_quantity": ["Debye temperature, longitudinal speed of sound, transverse speed of sound: RPBE, from the elastic constants"], "in_general": "The elastic constants, from strained cells in the ground state's own method, give the speeds and the Debye temperature. Cahill's model gives the conductivity of a glass, and Slack's formula a rough one for the crystal, with no scattering calculated and the anharmonicity guessed from Poisson's ratio. In our test on 51 measured crystals, with r²SCAN's elastic constants, Slack's was typically off by a factor of 2.6, either way. The ground state's own program gives the stresses. Our own scripts fit the elastic constants to them, and apply the published formulas."}, "values": {"longitudinal_sound_speed_of_a_polycrystal_in_km/s": 4.23, "shear_sound_speed_of_a_polycrystal_in_km/s": 2.41, "Debye_mean_of_the_sound_speeds_in_km/s": 2.68, "highest_sound_speed_in_any_direction_in_km/s": 4.25, "lowest_sound_speed_in_any_direction_in_km/s": 2.36, "acoustic_impedance_of_a_polycrystal_in_MRayl": 42.4, "Debye_temperature_from_the_elastic_constants_in_K": 310, "least_lattice_thermal_conductivity_at_300_K_by_Cahill's_model_in_W/(m_K)": 0.71, "lattice_thermal_conductivity_at_300_K_by_Slack's_formula_in_W/(m_K)": null}, "structure": {"origin_choice": 2, "cell": {"a": 7.426}, "sites": [["Hf", "8a", 0.125, 0.125, 0.125], ["Zn", "16d", 0.5, 0.5, 0.5]], "relaxed_in": "RPBE", "starting_structure": "a measured one from the Crystallography Open Database"}, "notes_on_the_results": {"notes": ["Sound, from the elastic constants by the DFT code's RPBE: in a polycrystal 4.23 km/s lengthwise and 2.41 in shear, from a bulk modulus of 101 GPa, a shear modulus of 58.2 GPa and a density of 10.03 g/cm³. Its acoustic impedance is 42.4 MRayl.", "The three waves' speeds in km/s are 4.19, 2.45 and 2.45 along a. Over all directions they range from 2.36 to 4.25.", "Debye temperature: 310 K, from a mean speed of 2.68 km/s, which is over the single crystal's directions and weights the slowest waves most.", "Cahill's model gives 0.71 W/(m K) at 300 K for the conductivity that its lattice would have as a glass, which is roughly the least that it could have.", "In RPBE it is a metal, whose electrons carry and scatter heat, so Slack's estimate is left out."]}, "run_times": {"this_calculation": ["RPBE relaxation in a fixed cell for the elastic constants, 3 runs (6 atoms, 13×13×13 k-mesh, spin-polarised): from 9 s (1 step) to 48 s (3 steps) on 16 vCPUs (AMD EPYC), summing to 95 s."]}}